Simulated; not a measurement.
{"formula": "AgZn4Al5", "space_group": "C2/m", "property": "Bader charges", "method": {"name": "r²SCAN, with Bader's analysis of the density", "program": "our DFT code", "known_error": "In our tests on over 100 crystals, our DFT code's and VASP's mean charges of an element differed by 0.01 e in the median, and by about 0.3 e at most, in perchlorates, where our DFT code's match a calculation with all the electrons."}, "notes": ["Sites are numbered by element in the order of the structure's list, and are given only where an element's atoms differ by 0.05 e or more.", "A Bader charge is not an oxidation state: in a salt it's usually smaller, and in an alloy it also counts how the atoms share the space.", "Our own script averages the atoms' charges, and gives any maximum of the density on a bond between two like atoms of a non-metal or metalloid to those atoms.", "Electrons between the atoms, as in an electride, count as an atom's unless the density has a maximum there."], "values": {"mean_charges_e": {"Ag": -0.94, "Zn": -0.39, "Al": 0.5}, "charges_of_unlike_sites_e": {"Zn1": -0.42, "Zn2": -0.36, "Al1": 0.46, "Al2": 0.48, "Al3": 0.54}, "mean_basin_volumes_Å3": {"Ag": 20.8, "Zn": 16.4, "Al": 13.9}}, "structure": {"cell": {"a": 8.839, "b": 3.974, "c": 8.886, "beta": 90.31}, "sites": [["Ag", "2a", 0, 0, 0], ["Zn", "4i", 0.1992, 0, 0.5988], ["Zn", "4i", 0.4013, 0, 0.2054], ["Al", "2d", 0, 0.5, 0.5], ["Al", "4i", 0.1031, 0, 0.3019], ["Al", "4i", 0.2969, 0, 0.8975]], "relaxed_in": "r²SCAN", "starting_structure": "a calculated one from the Alexandria database"}, "ground_state": {"method": "r²SCAN", "program": "our DFT code", "energy_above_hull_meV_per_atom": 63, "magnetic_order": "none"}, "run_times": {"this_property": ["Our DFT code, r²SCAN single point with Bader charges (10 atoms, 648 k-points): 14 s on 16 vCPUs (AMD EPYC)."]}}